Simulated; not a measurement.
{"material": "amorphous SiO₂/largely crystalline HfO₂ with an oxide layer of 75% Y and 25% Eu", "family": "dipole layers between amorphous silica and largely crystalline hafnia", "design": {"dopant": "Y", "codopant": "Eu", "share": 25}, "added_cations_1e14_per_cm2": {"Eu": 1.81, "Y": 5.44}, "method": "Learned potentials made this structure. NEP89 quenched the two films, and PET-MAD relaxed them, and then, with every mass set to 25 u, melted the middle of the stack at 5000 K, held it at 3200 K for 4.5 ps, cooled it to 1400 K in 9 ps and then to 100 K, and relaxed it. r²SCAN in VASP at 420 eV (PAW, Γ point, dipole correction) then relaxed it for up to 12 steps, towards 0.12 eV/Å. Atoms tagged 0 stayed where the potentials put them, and those tagged 2 moved as one body. A threshold shift is the vacuum step of a blank, which is the same stack with a layer of HfO₂, less this stack's. The learned potential is poor for open 4f shells, so it melted Y in place of Eu, and only the DFT relaxation tells the two apart. There Eu is trivalent, with its 4f electrons held in the core, so their levels are left out of the gap. Our DFT code has no PAW file of Eu, Gd or Yb with 4f in the core, so VASP calculated these cells. The undoped ones are our DFT code's.", "check_against_measurements": "This method missed its check: for six elements, differences between mean shifts were 0.32 V off, where 0.25 was allowed and predicting no change gives 0.44. That supports a large change's direction, and not its size. The other quantities are unchecked. No measured shift was compared for Eu. Measured with Y alone, in other stacks: −0.14 V for 0.1 nm of its oxide, and −0.22 V for 0.7 nm (Zheng et al., IEEE Transactions on Electron Devices, 2022).", "limits": "There is no silicon channel, gate metal or fixed charge, and the layer was put at the interface by hand. The potentials have no explicit long-range electrostatics. PET-MAD's energies favour large dipoles more than r²SCAN's do, so it probably exaggerates differences between layers. The slab's free faces can set its gap. The melt's height is fixed by an assumed volume for each oxide, which the added thickness mostly repeats.", "note": "This is one small glass. Its step scatters from glass to glass by 0.6 to 1.2 V, depending on the layer, so only the mean of many is a prediction. A state's shares are of its weight inside VASP's PAW spheres, and another division would give other shares.", "zero_of_the_shifts": "The blank only adds HfO₂ to HfO₂, which should shift nothing, yet its vacuum step lies 0.26 ± 0.05 V from that of the stack with no layer, for an unknown cause. So the zero of these shifts is unsure by about that much, and those from the blank were mostly more negative than the measured ones.", "threshold_shift_of_all_cells_V": {"mean": -0.601, "standard_error": 0.073, "cells": 128, "mean_from_the_stack_with_no_layer": -0.336}, "r2SCAN": {"vacuum_step_hafnia_less_silica_eV": -1.374, "slab_gap_eV": 3.915, "highest_filled_state_shares": {"Si": 0.0, "O": 0.88, "Hf": 0.03, "Y": 0.05, "Eu": 0.04}, "lowest_empty_state_shares": {"Si": 0.0, "O": 0.14, "Hf": 0.86, "Y": 0.0, "Eu": 0.0}, "threshold_shift_V": -0.492, "largest_force_left_eV_per_angstrom": 0.093, "dopants": {"Eu": {"effective_coordination_number": 5.33, "oxygen_bond_angstrom": 2.336, "share_of_its_oxygens_on_Si": 0.67, "share_of_its_oxygens_on_Hf": 0.11}, "Y": {"effective_coordination_number": 5.0, "oxygen_bond_angstrom": 2.248, "share_of_its_oxygens_on_Si": 0.37, "share_of_its_oxygens_on_Hf": 0.56}}, "Si_O_Si_bridges": 42, "oxygens_on_one_Si": 12, "O_O_bonds": 0}, "structure_from_the_learned_potentials": {"cell_angstrom": [10.5, 10.5, 29.0], "elements": "Si O O O O Si O Si O O O O O O O O Si O O O O Si Si O Si Si Si Si O O O O O O O O O Si O O O Si Si O O O Si O Si Si Si Si O O Si O O O O O O O Si Si O O Si Si O Si O O O O O O O Hf O O O O O O Hf Hf Hf Hf Hf Hf Hf O O Hf Hf Hf Hf Hf Hf Hf Hf Hf Hf O O O O O Hf O O O Hf O O Hf O O O O O O O O O O O O O Hf O O Hf O O O O O Hf O O O O O O Y O O Y Y O O Eu O O Eu O Y O O Y Y O O", "tags": "00000110011001011111111110001000100000011011111001110100100101001111111022111212111212111222212111111221221221112122111222122212221122221112211211111111111111111111", "positions_angstrom": [[9.438, 1.567, 7.208], [3.667, 6.087, 7.367], [10.252, 8.343, 5.587], [7.912, 2.169, 7.36], [0.241, 3.894, 8.489], [2.292, 6.556, 11.232], [3.508, 6.59, 18.318], [0.986, 3.529, 7.115], [6.335, 0.138, 7.122], [5.866, 7.472, 11.596], [7.508, 10.388, 10.225], [3.45, 8.221, 8.89], [4.907, 9.695, 5.23], [2.07, 3.388, 12.992], [9.073, 8.654, 8.086], [0.638, 1.354, 13.479], [3.374, 4.388, 12.948], [7.195, 7.253, 9.386], [1.489, 6.105, 9.833], [4.963, 9.824, 10.688], [3.213, 7.892, 11.428], [6.276, 6.383, 10.409], [0.241, 10.089, 16.478], [3.233, 5.29, 11.61], [0.086, 5.263, 9.501], [6.342, 1.71, 7.477], [2.511, 9.424, 8.3], [1.383, 8.343, 5.791], [10.019, 0.162, 10.936], [2.467, 2.821, 7.238], [5.47, 8.047, 7.171], [5.261, 2.635, 6.661], [10.448, 5.017, 13.812], [9.355, 0.16, 6.427], [1.267, 4.969, 6.441], [10.402, 2.577, 6.352], [9.43, 6.233, 8.827], [3.481, 10.419, 5.642], [10.253, 1.352, 8.602], [1.725, 10.272, 9.418], [5.018, 6.26, 9.396], [2.72, 5.62, 6.121], [4.702, 1.706, 12.835], [10.011, 4.986, 11.055], [5.85, 1.551, 9.076], [4.961, 8.957, 13.327], [1.738, 1.866, 12.436], [7.583, 8.795, 5.842], [6.082, 9.27, 6.307], [6.026, 0.546, 10.364], [4.644, 8.613, 11.79], [8.733, 7.6, 9.221], [2.229, 6.995, 5.357], [1.29, 1.927, 10.853], [9.071, 9.065, 6.498], [2.196, 9.582, 5.072], [1.071, 6.76, 12.312], [1.453, 8.596, 7.397], [3.56, 4.339, 5.454], [6.861, 5.116, 11.159], [3.37, 10.364, 7.282], [9.213, 8.275, 10.594], [4.518, 7.212, 8.179], [3.714, 2.834, 6.141], [1.813, 9.793, 16.739], [3.569, 5.252, 14.242], [8.719, 9.735, 11.104], [10.176, 5.867, 12.443], [3.228, 1.148, 12.444], [0.569, 0.818, 9.903], [5.89, 1.485, 11.708], [3.457, 1.497, 5.211], [0.294, 9.889, 21.902], [3.798, 2.115, 22.11], [2.005, 9.304, 19.764], [8.723, 0.754, 19.469], [3.504, 1.321, 18.671], [7.297, 0.643, 23.49], [5.705, 0.786, 19.831], [7.293, 9.889, 21.903], [0.486, 6.986, 18.576], [7.04, 3.671, 18.115], [4.221, 9.027, 17.921], [5.545, 7.05, 23.921], [7.307, 4.811, 19.846], [3.796, 0.642, 23.489], [7.562, 5.25, 16.385], [7.234, 9.974, 19.805], [2.098, 8.04, 17.87], [2.045, 8.48, 22.386], [9.046, 3.234, 22.406], [9.044, 4.608, 23.875], [2.047, 1.793, 23.926], [8.997, 7.499, 18.452], [5.546, 8.48, 22.386], [0.038, 10.261, 19.741], [2.026, 2.768, 18.26], [5.374, 2.366, 18.536], [5.545, 7.312, 18.327], [3.698, 5.104, 19.913], [3.964, 10.103, 19.662], [7.295, 5.9, 23.5], [3.795, 5.9, 23.5], [5.471, 8.734, 20.25], [9.045, 7.049, 23.921], [5.544, 9.854, 23.853], [8.965, 6.766, 16.414], [2.043, 4.608, 23.875], [5.546, 3.232, 22.407], [1.879, 6.956, 16.177], [10.209, 9.25, 15.183], [2.178, 3.558, 20.216], [0.295, 5.899, 23.499], [5.576, 3.504, 20.31], [3.793, 4.64, 21.921], [0.296, 0.643, 23.489], [8.966, 3.84, 16.288], [6.057, 1.22, 17.106], [10.137, 9.36, 17.885], [0.294, 4.641, 21.919], [5.545, 4.608, 23.874], [7.296, 4.642, 21.92], [8.48, 2.481, 13.77], [0.296, 2.118, 22.11], [9.048, 9.852, 23.854], [2.044, 7.049, 23.919], [0.671, 1.368, 18.812], [3.796, 7.363, 22.104], [0.294, 7.363, 22.102], [9.046, 8.479, 22.386], [7.058, 5.478, 14.446], [9.038, 6.119, 20.01], [2.047, 3.232, 22.406], [9.046, 1.792, 23.928], [7.295, 7.363, 22.103], [7.297, 2.118, 22.112], [8.91, 3.519, 20.239], [10.062, 1.076, 16.251], [0.397, 5.279, 19.924], [5.548, 1.792, 23.928], [2.046, 9.855, 23.854], [2.105, 6.157, 20.433], [9.052, 8.784, 20.231], [3.791, 9.888, 21.901], [9.082, 6.918, 13.016], [7.055, 3.89, 12.977], [8.22, 9.597, 12.615], [7.403, 6.197, 18.267], [9.181, 2.57, 18.17], [0.058, 7.082, 14.974], [1.934, 3.378, 16.328], [5.518, 6.19, 16.632], [7.056, 7.839, 13.625], [0.376, 4.038, 18.385], [5.219, 1.323, 14.275], [8.751, 0.385, 14.3], [4.697, 3.388, 12.78], [3.392, 5.286, 16.34], [3.902, 3.893, 18.166], [7.204, 8.71, 18.246], [0.107, 3.106, 14.884], [5.324, 10.284, 15.739], [5.528, 6.05, 19.917], [7.161, 9.47, 15.086]]}, "structure_after_r2SCAN": {"cell_angstrom": [10.5, 10.5, 29.0], "elements": "Si O O O O Si O Si O O O O O O O O Si O O O O Si Si O Si Si Si Si O O O O O O O O O Si O O O Si Si O O O Si O Si Si Si Si O O Si O O O O O O O Si Si O O Si Si O Si O O O O O O O Hf O O O O O O Hf Hf Hf Hf Hf Hf Hf O O Hf Hf Hf Hf Hf Hf Hf Hf Hf Hf O O O O O Hf O O O Hf O O Hf O O O O O O O O O O O O O Hf O O Hf O O O O O Hf O O O O O O Y O O Y Y O O Eu O O Eu O Y O O Y Y O O", "tags": "00000110011001011111111110001000100000011011111001110100100101001111111022111212111212111222212111111221221221112122111222122212221122221112211211111111111111111111", "positions_angstrom": [[9.438, 1.567, 7.208], [3.667, 6.087, 7.367], [10.252, 8.343, 5.587], [7.912, 2.169, 7.36], [0.241, 3.894, 8.489], [2.255, 6.675, 11.095], [3.582, 6.85, 17.998], [0.986, 3.529, 7.115], [6.335, 0.138, 7.122], [5.777, 7.461, 11.63], [7.568, 10.363, 10.145], [3.45, 8.221, 8.89], [4.907, 9.695, 5.23], [2.136, 3.457, 12.822], [9.073, 8.654, 8.086], [0.744, 1.413, 13.383], [3.42, 4.465, 12.697], [7.228, 7.391, 9.488], [1.461, 6.198, 9.702], [5.009, 9.823, 10.621], [3.174, 7.997, 11.386], [6.291, 6.45, 10.416], [0.294, 10.296, 16.224], [3.192, 5.386, 11.395], [0.101, 5.273, 9.456], [6.342, 1.71, 7.477], [2.511, 9.424, 8.3], [1.383, 8.343, 5.791], [10.026, 0.228, 10.962], [2.467, 2.821, 7.238], [5.47, 8.047, 7.171], [5.261, 2.635, 6.661], [10.599, 5.168, 13.723], [9.355, 0.16, 6.427], [1.267, 4.969, 6.441], [10.402, 2.577, 6.352], [9.43, 6.233, 8.827], [3.481, 10.419, 5.642], [10.253, 1.352, 8.602], [1.712, 10.253, 9.418], [5.081, 6.277, 9.362], [2.72, 5.62, 6.121], [4.757, 1.802, 12.68], [10.073, 4.967, 11.006], [5.868, 1.56, 9.065], [4.893, 9.093, 13.289], [1.818, 1.913, 12.323], [7.583, 8.795, 5.842], [6.082, 9.27, 6.307], [6.092, 0.52, 10.31], [4.616, 8.676, 11.762], [8.778, 7.616, 9.239], [2.229, 6.995, 5.357], [1.349, 1.961, 10.753], [9.071, 9.065, 6.498], [2.196, 9.582, 5.072], [1.024, 6.891, 12.154], [1.453, 8.596, 7.397], [3.56, 4.339, 5.454], [6.924, 5.163, 11.07], [3.37, 10.364, 7.282], [9.365, 8.314, 10.558], [4.518, 7.212, 8.179], [3.714, 2.834, 6.141], [1.861, 9.988, 16.495], [3.709, 5.345, 13.967], [8.764, 9.734, 11.073], [10.185, 5.92, 12.342], [3.304, 1.186, 12.329], [0.577, 0.826, 9.892], [5.996, 1.462, 11.651], [3.457, 1.497, 5.211], [0.291, 10.212, 21.568], [3.796, 2.438, 21.777], [2.023, 9.544, 19.491], [8.745, 1.012, 19.17], [3.521, 1.59, 18.389], [7.294, 0.966, 23.157], [5.707, 1.065, 19.558], [7.29, 10.211, 21.57], [0.464, 7.231, 18.211], [7.026, 3.94, 17.802], [4.245, 9.307, 17.636], [5.542, 7.372, 23.588], [7.304, 5.094, 19.533], [3.794, 0.964, 23.156], [7.612, 5.379, 16.169], [7.244, 10.264, 19.49], [2.134, 8.243, 17.615], [2.042, 8.803, 22.053], [9.043, 3.556, 22.073], [9.041, 4.93, 23.542], [2.044, 2.116, 23.592], [8.98, 7.759, 18.136], [5.543, 8.802, 22.053], [0.047, 10.516, 19.439], [2.057, 3.032, 17.986], [5.376, 2.616, 18.255], [5.583, 7.602, 18.011], [3.725, 5.394, 19.588], [3.973, 10.377, 19.367], [7.292, 6.222, 23.167], [3.792, 6.223, 23.167], [5.483, 9.028, 19.933], [9.042, 7.371, 23.588], [5.541, 10.177, 23.52], [8.913, 6.986, 16.096], [2.041, 4.93, 23.542], [5.544, 3.554, 22.074], [1.952, 7.184, 15.913], [10.239, 9.433, 14.957], [2.202, 3.867, 19.914], [0.292, 6.222, 23.166], [5.58, 3.798, 19.992], [3.791, 4.962, 21.588], [0.294, 0.966, 23.156], [9.035, 4.035, 16.061], [6.044, 1.425, 16.876], [10.148, 9.607, 17.62], [0.292, 4.964, 21.586], [5.542, 4.93, 23.541], [7.293, 4.964, 21.587], [8.596, 2.627, 13.567], [0.293, 2.44, 21.777], [9.046, 10.175, 23.521], [2.041, 7.372, 23.586], [0.718, 1.628, 18.565], [3.793, 7.686, 21.771], [0.292, 7.685, 21.769], [9.043, 8.801, 22.053], [7.013, 5.429, 14.286], [9.045, 6.394, 19.679], [2.045, 3.554, 22.073], [9.044, 2.114, 23.595], [7.292, 7.685, 21.77], [7.295, 2.44, 21.778], [8.899, 3.808, 19.931], [10.11, 1.28, 16.041], [0.413, 5.576, 19.594], [5.546, 2.115, 23.595], [2.044, 10.177, 23.521], [2.122, 6.473, 20.04], [9.042, 9.058, 19.92], [3.788, 10.211, 21.568], [9.023, 6.897, 12.897], [7.068, 3.884, 12.806], [8.188, 9.573, 12.554], [7.389, 6.452, 17.967], [9.236, 2.815, 17.92], [0.105, 7.266, 14.755], [1.991, 3.576, 16.068], [5.568, 6.629, 16.247], [6.985, 7.823, 13.694], [0.42, 4.301, 18.1], [5.297, 1.586, 14.15], [8.647, 0.511, 14.189], [4.713, 3.457, 12.436], [3.468, 5.541, 16.03], [3.93, 4.164, 17.865], [7.226, 8.974, 17.961], [0.179, 3.21, 14.657], [5.218, 10.446, 15.555], [5.546, 6.333, 19.603], [7.066, 9.609, 15.024]]}, "run_times": ["melt and quench of 2 cells with the learned potential PET-MAD, 64 runs (164 atoms): 2,312 to 5,777 s each on 4 vCPUs (AMD EPYC, Intel Xeon).", "r²SCAN relaxation in VASP, 128 runs (164 atoms): 1,114 to 4,416 s each on 16 vCPUs (AMD EPYC, Intel Xeon).", "HSE06 single point in VASP, 4 runs (164 atoms): 1,417 to 2,151 s each on 16 vCPUs (AMD EPYC)."]}